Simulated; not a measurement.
{"formula": "AlN", "crystal": "AlN", "space_group": "P6_3mc", "property": "how much a point defect lowers the lattice thermal conductivity", "of": {"defect": "Zn between the atoms", "charge": 2, "unpaired_electrons": 0, "masses_amu": {"Zn": 65.4}, "1e20_per_cm3_as_percent_of_the_atoms": 0.1}, "series": ["Defects between the atoms in AlN, at a charge of +2, as scatterers of heat", "Zn between the atoms in AlN, at each charge, as a scatterer of heat", "Zn between the atoms in different crystals, at a charge of +2, as a scatterer of heat"], "method": {"programs": "VASP 6.6.1 for the forces, phono3py 4.13 for three-phonon scattering and the Boltzmann equation, FourPhonon 1.3 for four-phonon scattering, and our own scripts for the sum over the three lowest branches, isotope scattering (by Tamura's formula), relaxations, force constants and T-matrix", "steps": ["The defect's spin and starting structure were taken from a separate search of ours in VASP, among several structures. By that search's energies in r²SCAN, set against HSE06's band edges, this is its stable charge for Fermi levels from 0 to 3.97 eV above the valence-band top, in a gap of 5.6 eV.", "It was relaxed in r²SCAN in supercells of 72 and 192 sites, and from r²SCAN's structure in HSE06 and in PBEsol in 72, each at that method's own lattice constants, in a uniform background charge. Since one k-point can distort a defect in the small supercell, r²SCAN relaxed it there with 3 symmetric ones, and the force that one alone then leaves was taken out of the other two methods' relaxations. Its distances and stretching constants are given for the large supercell in r²SCAN, and for the small one in the other two.", "In each of those, force constants were calculated for the guest and its first neighbours, and for any far-moved or spin-bearing atoms and their neighbours, by moves of ±0.02 Å, with symmetry used for equivalent atoms. In r²SCAN's small supercell that was done for the nearest 16 atoms, out to about the second neighbours, and every method takes the outer ones' part from there. HSE06 and PBEsol take the change from the small supercell to the large one from r²SCAN. Further out, to about 9 Å, the change in the force constants comes from the defect's strain and the pure crystal's third-order constants.", "Each phonon's rate of scattering is the T-matrix's, which holds to all orders for one defect in an endless crystal (after Mingo and others, 2010). It's averaged over the defect's orientations, multiplied by the concentration, and added to the phonon's other rates. A rate that is given for a frequency is a weighted mean over the phonons within about 12% of it, each scaled to it as the fourth power (or within about 20% and as the square, for the pure crystal's). So near a sharp resonance it can be far from the rate at that very frequency. Mass and bonds interfere, so their separate parts don't add up to the whole. A resonance here is a frequency at which one scattering channel's phase shift rises through an odd multiple of π/2, where that channel scatters as strongly as it can. It may be sharp or very broad, and is counted only if the shift goes on by at least 0.1π before it falls back. The shifts are found with the crystal's spectrum smoothed over about 0.2% of its highest frequency, so a resonance that needs a sharper feature of that spectrum, such as a flat band's edge, isn't counted. In 200 tests on coarser grids of frequencies and wavevectors, 96% gave the same result within 3%. In the others the lowest resonance moved by up to 60%, or was found on only one grid.", "The pure crystal was relaxed in each method, at 0 K and with no thermal expansion. HSE06's was relaxed in r²SCAN with the hybrid's change in the forces and stress added, as found in a supercell of 72 atoms.", "Its harmonic force constants come from moving each atom by ±0.02 Å, in r²SCAN in a supercell of 192 atoms. HSE06's and PBEsol's are those, plus the method's own difference from r²SCAN in 72 atoms. Each supercell has one k-point, away from Γ, and a cutoff of 420 eV. The dipoles' long-range part has VASP's Born charges in PBEsol, and the electronic permittivity in r²SCAN from our DFT code. It's multiplied by 1.01 in HSE06 and 0.92 in PBEsol, as fitted to their distant force constants.", "Its third- and fourth-order constants were fitted to the forces in small, randomly shaken supercells, in r²SCAN and in PBEsol. HSE06 has no fit of its own. It takes r²SCAN's, with the third order multiplied by 0.99, the ratio of the two methods' cubic forces in one shaken supercell.", "The conductivity is the lattice's alone, with three-phonon, four-phonon and natural isotope scattering, and is a mean over directions unless one is named. Relaxation times were summed over a mesh of 10,625 wavevectors, except in the three lowest branches, which our own script summed over 6,000 distinct ones that crowd towards Γ. There the three- and four-phonon rates are interpolated, with the three-phonon ones near Γ calculated on meshes two and four times as fine. For longer waves than were calculated, both are taken to fall as the square of the frequency. What the full solution of the Boltzmann equation adds to the relaxation times' result was taken from a mesh of 2,025 wavevectors, and the tunnelling between branches was added."], "known_error": "This method missed our pass mark against measurements at 300 K. For 11 impurities that give few free carriers, r²SCAN's added thermal resistivity is typically off by a factor of 1.6, either way, where the mark was 1.5. The worst three are off by 2.5 to 3, and the conductivity itself typically by 22%. Of 21 pairs of their samples that differ clearly, 15 are in the right order. A twelfth impurity gave no result. No interstitial is in that check. It's much worse for dopants that give free carriers. For five in Si, 3C-SiC and GaN, the measured added resistivity is typically four times r²SCAN's, and can be far more, probably because the carriers' own scattering is left out. So these values aren't those of a crystal with that many free carriers. The change in the force constants is cut off beyond the nearest atoms, in every method alike. Against r²SCAN's own forces for a frozen sound wave, on ten dopants, that put the bonds' part of the scattering off by about 10% in the middle of the acoustic band, and by a typical factor of 1.5 (2.7 at worst) at the lowest frequencies tested, either way. Against published calculations of 12 defects, r²SCAN's added resistivity is within 40% for nine. For three shallow dopants it's about two to four times smaller than theirs, which we haven't explained."}, "results": {"r²SCAN": {"mean_conductivity_at_300_K_without_free_carriers_W_per_m_K": {"pure": 339, "1e17 per cm³": 337, "1e18 per cm³": 325, "1e19 per cm³": 256, "1e20 per cm³": 116, "1e21 per cm³": 35.7}, "defects_per_cm3_that_lower_it_by": {"a tenth": 2.8e+18, "half": 4.2e+19}, "with_1e20_defects_per_cm3": {"fall_at_300_K_percent": 66, "added_thermal_resistivity_at_300_K_m_K_per_kW": 5.7, "conductivity_at_300_K_with_part_of_the_scattering_W_per_m_K": {"the change of the bonds alone, as if the guest had no mass": 168}, "other_conductivities_W_per_m_K": {"across c, at 300 K": {"pure": 347, "with_defects": 119}, "along c, at 300 K": {"pure": 324, "with_defects": 109}, "at 200 K": {"pure": 724, "with_defects": 156}, "at 400 K": {"pure": 219, "with_defects": 94.4}, "at 600 K": {"pure": 129, "with_defects": 70.3}, "with boundaries that limit free paths to 20 nm, at 300 K": {"pure": 36.8, "with_defects": 25.8}, "with boundaries that limit free paths to 100 nm, at 300 K": {"pure": 103, "with_defects": 49.6}, "with boundaries that limit free paths to 1000 nm, at 300 K": {"pure": 227, "with_defects": 75.4}}, "below_which_half_of_the_heat_is_carried_by_relaxation_times_at_300_K": {"frequency_THz": {"pure": 5.4}, "free_path_nm": {"pure": 280}}, "mean_scattering_rates_of_phonons_at_300_K_per_ns": {"2 THz": {"by_the_defects": 2.2, "by_their_bonds_alone": 0.32, "in_the_pure_crystal": 3.2}, "3 THz": {"by_the_defects": 230, "by_their_bonds_alone": 2.7, "in_the_pure_crystal": 7.0}, "4 THz": {"by_the_defects": 160, "by_their_bonds_alone": 22, "in_the_pure_crystal": 13}, "6 THz": {"by_the_defects": 91, "by_their_bonds_alone": 78, "in_the_pure_crystal": 32}, "8 THz": {"by_the_defects": 140, "by_their_bonds_alone": 140, "in_the_pure_crystal": 63}, "12 THz": {"by_the_defects": 180, "by_their_bonds_alone": 190, "in_the_pure_crystal": 150}}}, "lowest_resonance": {"frequency_THz": 3.0}, "the_guest's_neighbours": [{"to": "1 N", "distance_Å": 1.88, "stretching_constant_eV_per_Å2": 13.3}, {"to": "2 N", "distance_Å": 2.21, "stretching_constant_eV_per_Å2": 0.9}, {"to": "2 N", "distance_Å": 2.22, "stretching_constant_eV_per_Å2": 0.7}, {"to": "1 Al", "distance_Å": 2.33, "stretching_constant_eV_per_Å2": 8.3}, {"to": "2 Al", "distance_Å": 2.41, "stretching_constant_eV_per_Å2": 6.8}, {"to": "2 Al", "distance_Å": 2.47, "stretching_constant_eV_per_Å2": 6.1}], "principal_stiffnesses_against_moving_that_atom_alone_eV_per_Å2": {"Zn": [9.4, 9.6, 23.3]}}, "HSE06": {"mean_conductivity_at_300_K_without_free_carriers_W_per_m_K": {"pure": 334, "1e17 per cm³": 333, "1e18 per cm³": 321, "1e19 per cm³": 253, "1e20 per cm³": 115, "1e21 per cm³": 35.5}, "defects_per_cm3_that_lower_it_by": {"a tenth": 2.9e+18, "half": 4.2e+19}, "with_1e20_defects_per_cm3": {"fall_at_300_K_percent": 66, "added_thermal_resistivity_at_300_K_m_K_per_kW": 5.7, "conductivity_at_300_K_with_part_of_the_scattering_W_per_m_K": {"the change of the bonds alone, as if the guest had no mass": 167}, "other_conductivities_W_per_m_K": {"across c, at 300 K": {"pure": 342, "with_defects": 118}, "along c, at 300 K": {"pure": 320, "with_defects": 108}, "at 200 K": {"pure": 712, "with_defects": 155}, "at 400 K": {"pure": 216, "with_defects": 93.7}, "at 600 K": {"pure": 127, "with_defects": 69.8}, "with boundaries that limit free paths to 20 nm, at 300 K": {"pure": 36.8, "with_defects": 25.7}, "with boundaries that limit free paths to 100 nm, at 300 K": {"pure": 102, "with_defects": 49.1}, "with boundaries that limit free paths to 1000 nm, at 300 K": {"pure": 224, "with_defects": 74.4}}, "below_which_half_of_the_heat_is_carried_by_relaxation_times_at_300_K": {"frequency_THz": {"pure": 5.3}, "free_path_nm": {"pure": 280}}, "mean_scattering_rates_of_phonons_at_300_K_per_ns": {"2 THz": {"by_the_defects": 2.1, "by_their_bonds_alone": 0.34, "in_the_pure_crystal": 3.3}, "3 THz": {"by_the_defects": 220, "by_their_bonds_alone": 2.9, "in_the_pure_crystal": 7.1}, "4 THz": {"by_the_defects": 170, "by_their_bonds_alone": 23, "in_the_pure_crystal": 14}, "6 THz": {"by_the_defects": 93, "by_their_bonds_alone": 79, "in_the_pure_crystal": 32}, "8 THz": {"by_the_defects": 140, "by_their_bonds_alone": 150, "in_the_pure_crystal": 65}, "12 THz": {"by_the_defects": 190, "by_their_bonds_alone": 200, "in_the_pure_crystal": 150}}}, "lowest_resonance": {"frequency_THz": 3.0}, "the_guest's_neighbours": [{"to": "1 N", "distance_Å": 1.89, "stretching_constant_eV_per_Å2": 12.8}, {"to": "2 N", "distance_Å": 2.19, "stretching_constant_eV_per_Å2": 1.0}, {"to": "2 N", "stretching_constant_eV_per_Å2": 0.4}, {"to": "1 Al", "distance_Å": 2.33, "stretching_constant_eV_per_Å2": 8.6}, {"to": "2 Al", "distance_Å": 2.42, "stretching_constant_eV_per_Å2": 6.8}, {"to": "2 Al", "distance_Å": 2.47, "stretching_constant_eV_per_Å2": 6.3}], "principal_stiffnesses_against_moving_that_atom_alone_eV_per_Å2": {"Zn": [9.9, 9.9, 23.2]}}, "PBEsol": {"mean_conductivity_at_300_K_without_free_carriers_W_per_m_K": {"pure": 308, "1e17 per cm³": 307, "1e18 per cm³": 295, "1e19 per cm³": 233, "1e20 per cm³": 104, "1e21 per cm³": 31.7}, "defects_per_cm3_that_lower_it_by": {"a tenth": 2.8e+18, "half": 4.1e+19}, "with_1e20_defects_per_cm3": {"fall_at_300_K_percent": 66, "added_thermal_resistivity_at_300_K_m_K_per_kW": 6.4, "conductivity_at_300_K_with_part_of_the_scattering_W_per_m_K": {"the change of the bonds alone, as if the guest had no mass": 148}, "other_conductivities_W_per_m_K": {"across c, at 300 K": {"pure": 314, "with_defects": 106}, "along c, at 300 K": {"pure": 297, "with_defects": 99.1}, "at 200 K": {"pure": 644, "with_defects": 137}, "at 400 K": {"pure": 201, "with_defects": 85.7}, "at 600 K": {"pure": 118, "with_defects": 64.2}, "with boundaries that limit free paths to 20 nm, at 300 K": {"pure": 35.5, "with_defects": 24.9}, "with boundaries that limit free paths to 100 nm, at 300 K": {"pure": 97.6, "with_defects": 47.2}, "with boundaries that limit free paths to 1000 nm, at 300 K": {"pure": 211, "with_defects": 70.5}}, "below_which_half_of_the_heat_is_carried_by_relaxation_times_at_300_K": {"frequency_THz": {"pure": 5.2}, "free_path_nm": {"pure": 260}}, "mean_scattering_rates_of_phonons_at_300_K_per_ns": {"2 THz": {"by_the_defects": 3.3, "by_their_bonds_alone": 0.47, "in_the_pure_crystal": 3.7}, "3 THz": {"by_the_defects": 170, "by_their_bonds_alone": 4.5, "in_the_pure_crystal": 7.8}, "4 THz": {"by_the_defects": 130, "by_their_bonds_alone": 44, "in_the_pure_crystal": 15}, "6 THz": {"by_the_defects": 95, "by_their_bonds_alone": 86, "in_the_pure_crystal": 36}, "8 THz": {"by_the_defects": 150, "by_their_bonds_alone": 150, "in_the_pure_crystal": 70}, "12 THz": {"by_the_defects": 170, "by_their_bonds_alone": 190, "in_the_pure_crystal": 180}}}, "lowest_resonance": {"frequency_THz": 2.8}, "the_guest's_neighbours": [{"to": "1 N", "distance_Å": 1.88, "stretching_constant_eV_per_Å2": 12.4}, {"to": "2 N", "distance_Å": 2.2, "stretching_constant_eV_per_Å2": 0.9}, {"to": "2 N", "stretching_constant_eV_per_Å2": 0.3}, {"to": "1 Al", "distance_Å": 2.33, "stretching_constant_eV_per_Å2": 8.4}, {"to": "2 Al", "distance_Å": 2.43, "stretching_constant_eV_per_Å2": 6.4}, {"to": "2 Al", "distance_Å": 2.47, "stretching_constant_eV_per_Å2": 5.9}], "principal_stiffnesses_against_moving_that_atom_alone_eV_per_Å2": {"Zn": [9.0, 9.3, 22.1]}}}, "structure": {"host": {"cell_in_Å": {"r²SCAN": {"a": 3.105, "c": 4.976}, "HSE06": {"a": 3.104, "c": 4.975}, "PBEsol": {"a": 3.113, "c": 4.982}}, "sites_in_r²SCAN": [["Al", "2b", 0.3333, 0.6667, 0.0017], ["N", "2b", 0.3333, 0.6667, 0.3833]], "starting_structure": "a measured one from the Crystallography Open Database"}, "the_guest's_place_in_r²SCAN_as_fractions_of_the_cell": [0.085, 0.169, 0.18], "nearby_atoms_in_r²SCAN_in_Å_from_the_guest_with_x_along_a_and_y_in_the_plane_of_a_and_b": [["Zn", 0.0, 0.0, 0.0], ["N", 0.0, 1.32, 1.34], ["N", 1.54, 0.4, -1.53], ["N", -1.54, 0.4, -1.53], ["N", 1.52, -1.3, 0.96], ["N", -1.52, -1.3, 0.96], ["Al", 0.0, 1.46, -1.82], ["Al", 1.64, -1.46, -0.99], ["Al", -1.64, -1.46, -0.99], ["Al", 1.64, 0.49, 1.78], ["Al", -1.64, 0.49, 1.78], ["N", 0.0, -2.26, -1.5], ["Al", 0.0, -2.28, 1.64]]}, "notes": {"on all the methods": ["These values are for this defect alone, spread at random, with no clusters or precipitates. The higher concentrations may be far more than the crystal can dissolve.", "A charged defect comes with free carriers or with other defects that balance its charge, and their own scattering is left out, as is any heat that carriers conduct. For a shallow dopant, the free carriers can scatter more than the dopant does.", "The charge's pull on the ions is included only within the supercell. In 16 tests in r²SCAN, carrying it on to 11 Å by Coulomb's law typically raised the added resistivity by about 10% (from −4 to +21%), so it's probably a little low here, unless other charges screen that pull. The rates at the lowest frequencies typically rose by half, and at most nearly threefold, while some others fell. In 56 more tests it moved the lowest resonance by over 10% in about a tenth, and at most by a factor of two.", "Spin–orbit coupling is left out.", "In r²SCAN, the added resistivity at 1e20 per cm³ changes by 2.1% without the finest mesh of wavevectors, by relaxation times, and by under 0.1% if the second neighbours' own force constants come from the strain alone.", "The pure crystal's own force constants and scattering rates were calculated once beforehand, in 203 core-hours, which the runs below leave out.", "VASP prints its BRMIX warning once in a charged cell's first, rough run, since that starts from neutral atoms' density. That one is harmless."]}, "run_times": ["r²SCAN relaxation in VASP, 3 runs (73 to 193 atoms): 616 to 1,652 s each on 32 vCPUs (AMD EPYC).", "r²SCAN relaxation in VASP (73 atoms): 238 s on 16 vCPUs (Intel Xeon).", "r²SCAN force constants in VASP (73 atoms): 2,651 s on 16 vCPUs (AMD EPYC).", "the change in the force constants, and the supercell's stability, 4 runs: 2 s each on 4 vCPUs (AMD EPYC, Intel Xeon).", "r²SCAN force constants in VASP, 5 runs (193 atoms): 1,171 to 2,420 s each on 32 vCPUs (AMD EPYC, Intel Xeon).", "the T-matrix, and the Boltzmann equation in phono3py, 3 runs: 190 to 341 s each on 16 vCPUs (AMD EPYC, Intel Xeon).", "the scattering's phase shifts, for any resonances, 3 runs: 78 to 94 s each on 16 vCPUs (AMD EPYC).", "HSE06 relaxation in VASP (73 atoms): 293 s on 16 vCPUs (Intel Xeon).", "HSE06 force constants in VASP, 2 runs (73 atoms): 2,494 to 2,837 s each on 16 vCPUs (AMD EPYC).", "PBEsol relaxation in VASP (73 atoms): 94 s on 16 vCPUs (Intel Xeon).", "PBEsol force constants in VASP (73 atoms): 635 s on 16 vCPUs (Intel Xeon)."]}